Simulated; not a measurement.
{"formula": "PtSb2", "space_group": "Pa-3", "property": "relaxed structure and ground state", "method": {"name": "LDA", "program": "dft", "in_general": "The crystal is relaxed with density functional theory in a plane-wave PAW code, using LDA, the local density approximation, with spin. DFT starts from a learned potential's guess (PET-MAD or PET-OMat) where that lies near the starting structure, and from the starting structure too where the guess goes far. A few collinear magnetic orders are tried wherever a moment survives, and the relaxation keeps the starting symmetry unless such an order lowers it. All this is at 0 K, for perfectly ordered crystals, without zero-point energy, spin–orbit coupling, a Hubbard U or long-range dispersion forces.", "caveats": ["Its PAW files were made for PBE, and in tests two programs' LDA formation energies typically differed by 0.01 eV per atom, and by 0.02 in oxides."]}, "values": {"volume_Å3_per_atom": 22.07, "density_g_per_cm3": 11.0, "formation_energy_eV_per_atom": -0.506, "band_gap_eV": 0.0, "magnetic_order": "none"}, "structure": {"cell": {"a": 6.421}, "sites": [["Pt", "4a", 0, 0, 0], ["Sb", "8c", 0.3746, 0.3746, 0.3746]], "relaxed_in": "LDA", "starting_structure": "a measured one from the Crystallography Open Database", "before_relaxation": {"space_group": "Pa-3", "cell": {"a": 6.442}, "sites": [["Pt", "4a", 0, 0, 0], ["Sb", "8c", 0.3753, 0.3753, 0.3753]]}}, "measured": ["Measured at an unlisted temperature: a = 6.442 Å (Zeitschrift für anorganische und allgemeine Chemie, 1994; COD 9012348). The relaxed volume is 1.0% smaller. In the measured cell, the relaxed fractional coordinates put every atom within 0.01 Å of its measured place."], "notes_on_the_results": {"notes": ["Relaxed PtSb₂: space group Pa-3, 12 atoms in the primitive cell, 22.07 Å³ per atom, 11.00 g/cm³", "Neighbours: Pt has 6 Sb at 2.66 Å [octahedron, angles 85 to 95°]. Sb has 3 Pt at 2.66 Å and 1 Sb at 2.79 Å.", "Formation energy: −0.506 eV per atom, from fcc Pt (space group Fm-3m) and rhombohedral Sb (space group R-3m).", "Magnetism: no moments. No lower state came from starting with parallel spins.", "Band gap (LDA): none, as the valence and conduction bands overlap, by at least 0.14 eV. The density of states at the Fermi level, averaged over about 0.1 eV, is 0.09 per eV per atom."]}, "run_times": {"this_calculation": ["LDA single point, 5 runs (12 atoms): from 4 s (128 k-points, light settings) to 20 s (128 k-points, spin-polarised, light settings) on 4 vCPUs (Intel Xeon), summing to 62 s.", "LDA relaxation (12 atoms, 128 k-points, 5 steps): 72 s on 4 vCPUs (Intel Xeon).", "LDA single point with band energies, 2 runs (12 atoms, 250 k-points): 15 s (bands at 19 k-points) and 24 s (bands at 60 k-points) on 4 vCPUs (Intel Xeon).", "LDA single point with band energies (12 atoms, 250 k-points, bands at 182 k-points): 16 s on 16 vCPUs (Intel Xeon).", "Together these used 16 vCPU-minutes."]}}